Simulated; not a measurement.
{"formula": "Ti4Nb4Al", "space_group": "Fmmm", "property": "Bader charges", "method": {"name": "r²SCAN, with Bader's analysis of the density", "program": "our DFT code", "known_error": "In our tests on over 100 crystals, our DFT code's and VASP's mean charges of an element differed by 0.01 e in the median, and by about 0.3 e at most, in perchlorates, where our DFT code's match a calculation with all the electrons."}, "notes": ["Sites are numbered by element in the order of the structure's list, and are given only where an element's atoms differ by 0.05 e or more.", "A Bader charge is not an oxidation state: in a salt it's usually smaller, and in an alloy it also counts how the atoms share the space.", "Our own script averages the atoms' charges, and gives any maximum of the density on a bond between two like atoms of a non-metal or metalloid to those atoms.", "Electrons between the atoms, as in an electride, count as an atom's unless the density has a maximum there.", "The remaining notes are on the crystal's structure and ground state.", "r²SCAN can give a metal moments that are too large, or that the real one lacks, and can choose the wrong order."], "values": {"mean_charges_e": {"Ti": 0.71, "Nb": -0.47, "Al": -0.96}, "charges_of_unlike_sites_e": {"Ti1": 0.68, "Ti2": 0.74}, "mean_basin_volumes_Å3": {"Ti": 13.5, "Nb": 20.9, "Al": 20.9}}, "structure": {"cell": {"a": 4.585, "b": 9.699, "c": 14.239}, "sites": [["Ti", "8h", 0, 0.3293, 0], ["Ti", "8i", 0, 0, 0.3302], ["Nb", "16m", 0, 0.1686, 0.1652], ["Al", "4a", 0, 0, 0]], "relaxed_in": "r²SCAN", "starting_structure": "a calculated one from the Alexandria database"}, "ground_state": {"method": "r²SCAN", "program": "our DFT code", "energy_above_hull_meV_per_atom": 84, "magnetic_order": "antiferromagnetic"}, "run_times": {"this_property": ["Our DFT code, r²SCAN single point with Bader charges (18 atoms, 324 k-points, spin-polarised): 64 s on 16 vCPUs (Intel Xeon)."]}}